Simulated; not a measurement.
{"formula": "HgIn2HfBr6", "space_group": "P1", "property": "orbital make-up of the electronic states", "method": {"name": "r²SCAN+rVV10, with Löwdin's projections of the states", "program": "our DFT code", "known_error": "In our tests on 61 crystals, our DFT code and VASP agreed within 0.05 eV on a centre and 1 point on a share nine times in ten, but another choice of orbitals often changes a share by 10 to 60% of itself, and typically moves a centre by 0.1 eV, or by 0.3 for an early metal's d and 0.7 for a metal's p."}, "notes": ["Our DFT code projects the states on free atoms' orbitals, made orthogonal by Löwdin's method, and our own script averages over energy, so counts and shares are approximate.", "A shell's centre is the mean energy of the middle 80% of its filled states, over all its element's atoms, and its marks are the means around their 10% and 90% points. Its count includes its share of the bonds, so a formally empty shell has one too.", "Energies are from the valence-band top, and states are counted down to −17 eV. A shell may have gaps between its marks, so its centre is a mean and needn't be a level. Weight in a distant band can pull a mark far out, and the centre too.", "The shares of the highest filled and the lowest empty state are means over any states that are degenerate with them. Those within 0.3 eV can differ, since a flatter band nearby can outweigh that state.", "The rest of the states lies in shells that aren't named, such as most elements' outer s, or in no orbital, as between the atoms. Most metals' empty p shells aren't projected on, so their neighbours' counts and shares take in part of that weight.", "The remaining notes are on the crystal's structure and ground state.", "The gap of a halide in r²SCAN+rVV10 is typically 25 to 35% too narrow, by our tests."], "caution": "The crystal's structure or ground state is in some doubt; see the notes after the results.", "structure": {"cell": {"a": 6.755, "b": 7.571, "c": 7.15, "alpha": 92.35, "beta": 99.3, "gamma": 118.94}, "sites": [["Hg", "1a", 0, 0, 0], ["In", "1a", 1.0129, 0.3759, 1.1575], ["In", "1a", 0.9598, 0.7616, 0.3429], ["Hf", "1a", -0.4896, 0.3665, 0.6636], ["Br", "1a", 0.5078, 0.6648, 0.4811], ["Br", "1a", 0.055, 0.1631, 0.5597], ["Br", "1a", 0.513, 1.0803, 0.8411], ["Br", "1a", 0.5292, 0.1968, 0.3502], ["Br", "1a", 0.4781, 0.5405, -0.0292], ["Br", "1a", 0.9599, 0.59, 0.7567]], "relaxed_in": "r²SCAN+rVV10", "starting_structure": "a calculated one from the Alexandria database"}, "values": {"filled_shells": {"Hg 5d": {"electrons_per_atom": 10.0, "centre_eV": -5.93, "lower_mark_eV": -6.2, "upper_mark_eV": -5.5}, "In 5s": {"electrons_per_atom": 1.8, "centre_eV": -3.35, "lower_mark_eV": -6.0, "upper_mark_eV": -0.5}, "In 5p": {"electrons_per_atom": 1.1, "centre_eV": null, "lower_mark_eV": null, "upper_mark_eV": -1.3}, "Hf 5d": {"electrons_per_atom": 2.5, "centre_eV": null, "lower_mark_eV": null, "upper_mark_eV": -2.5}, "Br 4p": {"electrons_per_atom": 5.3, "centre_eV": -3.11, "lower_mark_eV": -4.8, "upper_mark_eV": -1.8}}, "shares_within_0.3_eV_of_the_valence_band_top_percent": {"In 5s": 43, "Br 4p": 23, "In 5p": 5, "Hf 5d": 2, "the rest": 27}, "shares_within_0.3_eV_of_the_conduction_band_bottom_percent": {"Hf 5d": 43, "In 5p": 39, "Br 4p": 6, "In 5s": 3, "the rest": 8}, "shares_of_the_highest_filled_state_percent": {"In 5s": 47, "Br 4p": 22, "In 5p": 3, "the rest": 27}, "shares_of_the_lowest_empty_state_percent": {"Hf 5d": 49, "In 5p": 39, "Br 4p": 3, "In 5s": 2, "Hg 5d": 1, "the rest": 7}}, "ground_state": {"method": "r²SCAN+rVV10", "program": "our DFT code", "energy_above_hull_meV_per_atom": 43, "magnetic_order": "none"}, "notes_on_the_results": {"notes": ["Part of In 5p lies far down, among the s bands, which pull its lower mark down to −13.7 eV, and can pull its centre too, which comes out at −4.29 eV, so neither is given as a value.", "Part of Hf 5d lies far down, among the s bands, which pull its lower mark down to −13.2 eV, and can pull its centre too, which comes out at −4.62 eV, so neither is given as a value.", "These states are calculated without spin–orbit coupling, which would split Br 4p, Hf 5d, Hg 5d and In 5p.", "The remaining notes are on the crystal's structure and ground state.", "The crystal's relaxation moved far from the starting structure."]}, "run_times": {"this_property": ["Our DFT code, r²SCAN+rVV10 single point with density of states (10 atoms, 4×4×4 k-mesh, 648-point k-mesh for the density of states): 2.3 min on 16 vCPUs (Intel Xeon)."]}}